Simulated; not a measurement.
{"formula": "Ba3P", "space_group": "Cmcm", "property": "relaxed structure and formation energy", "method": {"name": "r²SCAN+rVV10", "program": "dft", "known_error": "On layered crystals in our tests, it missed measured formation enthalpies by 0.08 eV per atom and volumes by 1.9% on average. Its competing phases and elements may have used any of our builds. Put on one zero, their energies agreed within 0.13 meV per atom in nine of ten, but about one magnetic run in fifty ended in another state."}, "notes": ["The hull is built from a list of measured and predicted phases of these elements, in the same method. Most of those were relaxed by a learned potential and then loosely by DFT, which in a few left the potential's cell as it was.", "The states at the Fermi level are averaged over about 0.1 eV.", "A label such as Ba1 counts that element's sites, in the structure's order.", "The formation energy is relative to bcc Ba and black P (measured enthalpies usually start from red P or else from white P, which lies higher)."], "caution": "Some of these results are doubtful; see the notes after them.", "structure": {"cell": {"a": 4.589, "b": 14.841, "c": 9.968}, "sites": [["Ba", "4c", 0, 0.0796, 0.25], ["Ba", "8f", 0, 0.3446, 0.0614], ["P", "4c", 0, 0.7387, 0.25]], "relaxed_in": "r²SCAN+rVV10", "before_relaxation": {"source": "a calculated one from the Alexandria database", "space_group": "Cmcm", "cell": {"a": 4.356, "b": 14.995, "c": 12.588}, "sites": [["Ba", "4c", 0, 0.1256, 0.25], ["Ba", "8f", 0, 0.3644, 0.0923], ["P", "4c", 0, 0.7812, 0.25]]}}, "values": {"formation_energy_eV_per_atom": -0.746, "energy_above_hull_meV_per_atom": 48, "cohesive_energy_eV_per_atom": 3.3, "band_gap_eV": 0.0, "states_at_fermi_level_per_eV_per_atom": 0.41, "unenhanced_sommerfeld_coefficient_mJ_per_K2_per_mol_of_atoms": 0.96, "density_g_per_cm3": 4.33, "volume_Å3_per_atom": 42.43, "magnetic_order": "antiferromagnetic", "kind_of_order_is_decided_in_this_method": true, "net_moment_μB_per_formula_unit": 0.0, "dimensions_of_bonding": 2, "is_polar": false, "nearest_neighbours_Å": {"Ba–P": 3.29}, "neighbours": {"Ba1": "2 P at 3.29 Å (88° apart)", "Ba2": "3 P (1 at 3.34 and 2 at 3.36 Å) [BaP₃, with angles of 86 and 110°]", "P": "8 Ba (2 at 3.29, 2 at 3.34 and 4 at 3.36 Å)"}, "shortest_distances_of_other_pairs_Å": {"Ba–Ba": 3.76}, "lowest_mixture_of_other_formulas": [{"formula": "Ba5P3", "space_group": "P6_3/mcm", "share_of_atoms": 0.667, "formation_energy_eV_per_atom": -1.191, "structure_is_by_analogy": true}, {"formula": "Ba", "share_of_atoms": 0.333}], "energy_above_that_mixture_meV_per_atom": 48}, "notes_on_the_results": {"notes": ["DFT reaches this structure both by itself and after a learned potential has taken the relaxation's first steps. No distortion of lower symmetry was looked for, except any that an order of spins or orbitals brings, so the crystal may be unstable against one.", "The crystal's relaxation moved far from the starting structure.", "Through its 2 P, Ba1 shares edges with 2 Ba, and corners with 10 Ba (Ba–P–Ba 75 to 144°). Through its 3 P, Ba2 shares edges with 4 Ba, and corners with 13 Ba (Ba–P–Ba 75 to 144°).", "The strongest bonds, judged by their lengths, form layers, and the shortest contact between those is Ba–Ba at 4.58 Å.", "Another structure of this formula, one from Alexandria in space group R-3m, lies 6 meV per atom below the crystal. That structure has a formation energy of −0.752 eV per atom and 54.9 Å³ per atom, and is listed with 4 atoms in its primitive cell. On its own mesh of k-points, that structure's gap is zero in r²SCAN+rVV10 (a full calculation may find another magnetic order, and a gap that differs by about 1 eV).", "Only some starts reach its moments, and DFT often gives such a metal moments that the real one lacks, so this one's may not be real.", "In its magnetic order, a distortion shifts atoms by up to 0.07 Å, which is averaged out in the structure that is given.", "The Ba–Ba contact of 4.58 Å isn't counted as a bond, but is at most 5% longer than the bonds in Ba metal, so the crystal's bonding may well be three-dimensional after all."]}, "run_times": {"relaxation_and_ground_state": ["The learned potential PET-MAD, first guess at the structure, which DFT may not use (8 atoms): 16 s on 4 vCPUs (AMD EPYC).", "r²SCAN+rVV10 single point, 10 runs (8 atoms): from 8 s (96 k-points, light settings) to 98 s (96 k-points, spin-polarised, light settings) on 4 vCPUs (Intel Xeon), summing to 6.8 min.", "r²SCAN+rVV10 single point, 18 runs: from 7 s (8 atoms, 120 k-points, spin-polarised, light settings) to 44 s (8 atoms, 288 k-points) on 16 vCPUs, summing to 5.5 min.", "r²SCAN+rVV10 relaxation, 12 runs (8 atoms): from 11 s (96 k-points, 6 steps) to 3.3 min (120 k-points, spin-polarised, 14 steps) on 16 vCPUs (Intel Xeon), summing to 12 min.", "r²SCAN+rVV10 single point with band energies (8 atoms, 288 k-points, bands at 194 k-points, spin-polarised): 72 s on 16 vCPUs (Intel Xeon).", "Together these used 5.5 vCPU-hours."]}}